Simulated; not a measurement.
{"formula": "AlSiP3", "space_group": "Pnma", "property": "point defect", "of": {"defect": "Se on P's site", "site": ["P", "4c", 0.1136, 0.25, 0.0878]}, "method": {"name": "DD-RSH-CAM supercell at one k-point, with the atoms held where r²SCAN left them after a search in PBEsol, and corrected for its size", "program": "VASP 6.6.1, with our DFT code for the band gap and the permittivities, and pydefect 0.10.1 for the correction", "known_error": "Seventeen donors' levels were 0.19 eV from measured ones on average, but the six deeper than 0.1 eV were 0.4 off and the worst 1.7."}, "notes": ["Only the nearest neighbours are listed, so longer bonds may be left out.", "A shallow level's depth isn't the hybrid's own, since the model takes its mass and permittivity from the study in r²SCAN."], "values": {"host_band_gap_eV": 0.79, "stable_charges": [1, 0], "transition_levels": [{"charges": "+1/0", "above_valence_band_eV": 0.77, "below_conduction_band_eV": 0.01, "kind": "shallow donor"}]}, "structure": {"cell": {"a": 5.886, "b": 9.886, "c": 6.114}, "sites": [["Al", "4a", 0, 0, 0], ["Si", "4c", 0.0001, 0.25, 0.4378], ["P", "4c", 0.1136, 0.25, 0.0878], ["P", "8d", 0.1101, 0.0588, 0.6068]], "relaxed_in": "r²SCAN", "starting_structure": "a measured one from the Crystallography Open Database"}, "ground_state": {"method": "r²SCAN", "program": "our DFT code", "energy_above_hull_meV_per_atom": 12, "magnetic_order": "none"}, "notes_on_the_results": {"notes": ["Charges from +1 to −1 were calculated, in a supercell of 80 atoms whose images lie 11.8 Å apart. There, at one mean-value k-point, away from Γ, VASP relaxed 13 defect structures with PBEsol, and then, with r²SCAN, the best at each charge that the defect held. A relaxation stops, often at its first step in the second functional, once it is predicted to gain under 4 meV more in the first or 8 meV in the second, and that gain is counted. One that runs out of steps may have up to 50 meV left. The size correction (after Kumagai and Oba) uses a static permittivity of 15 to 22 by axis. Of two sites it is on the one that is lowest at a charge of +1, by 0.46 eV in PBEsol. Its other charges were started only there, and on another site its levels may differ.", "VASP then ran DD-RSH-CAM on three of the defect's structures and on the perfect cell, with the atoms held. Those are the states that were stable in r²SCAN or might become so, and the hybrid hasn't tested any other charge. The valence-band top is the perfect cell's highest level, moved by r²SCAN's step from its k-point to the true top, and the gap of 0.8 eV is DD-RSH-CAM's by our DFT code. DD-RSH-CAM's share of exact exchange falls from 100% at short range to 8% at long range, which is the inverse of the crystal's electronic permittivity, and is half way between at 0.4 Å.", "As the Fermi level rises through the gap, the defect's charge goes from +1 to 0. (+1/0) is shallow: no deeper state of its electron was found, and a hydrogen-like model with a calculated band mass of 0.31 free-electron masses binds it by roughly 0.014 eV. No negative state was found to be stable in the gap (though the crossing (+1/−1) lies only 0.15 eV inside the conduction band).", "Counting from the valence-band top, the study from r²SCAN's energies, in HSE06's gap of 0.9 eV, has (+1/0) shallow, about 0.014 eV from the conduction-band bottom by a hydrogen-like model.", "At a charge of +1, it has 2 Si at 2.35 to 2.40 Å and 2 Al at 2.83 Å, where P had 2 Si at 2.24 to 2.28 Å and 2 Al at 2.62 Å.", "In DD-RSH-CAM some of the charge is in a band at a charge of 0, so that state is left out.", "These further numbers aren't settled. A state at a charge of 0 isn't counted, since some of the charge is in a band. If it is counted, then by DD-RSH-CAM's own states, at +1, 0 and −1, (+1/0) lies 0.22 eV inside the conduction band. The energy of so spread an electron depends on the cell. At its one k-point, the perfect crystal's lowest empty level lies 0.55 eV above the conduction-band bottom, and the electron gains up to 0.14 eV by exchange with itself.", "The remaining notes are on the crystal's structure and ground state.", "At its size, the gap in r²SCAN is typically 20 to 40% too narrow, by our tests, and can be under half the real one."]}, "run_times": {"this_property": ["Our DFT code, r²SCAN DFPT permittivity and Born charges with their ground state (20 atoms, 48 k-points, 280-point k-mesh for the density and further k-points of its own for the field's response): 68 s on 16 vCPUs (AMD EPYC).", "Our DFT code, RPA@r²SCAN dielectric matrix at one q-point with its ground state (20 atoms, 2 k-points, 1,484 empty bands, 150 eV screening cutoff): 58 s on 16 vCPUs (AMD EPYC).", "Our DFT code, DD-RSH-CAM single point (20 atoms, 75 k-points): 2.8 min on 16 vCPUs (AMD EPYC).", "Our DFT code, DD-RSH-CAM's screened stand-in single point with band energies (20 atoms, 75 k-points, bands at 6 k-points): 5.3 min on 16 vCPUs (AMD EPYC).", "Our DFT code, r²SCAN single point (20 atoms, 36 k-points): 7 s on 4 vCPUs (AMD EPYC).", "Our DFT code, HSE06 single point with band energies (20 atoms, 75 k-points, bands at 6 k-points): 4.6 min on 16 vCPUs (AMD EPYC).", "Our DFT code, r²SCAN single point with band energies (20 atoms, 75 k-points, bands at 4 k-points): 11 s on 4 vCPUs (AMD EPYC).", "Our DFT code, r²SCAN DFPT Γ-point phonons, permittivity and Born charges with their ground state (20 atoms, 48 k-points, 280-point k-mesh for the density and further k-points of its own for the field's response): 88 s on 16 vCPUs (AMD EPYC).", "pydefect, finite-size charge corrections, 14 runs: 2 to 3 s each on 4 vCPUs, summing to 41 s.", "Its runs, timed or not, include those on the perfect crystal, and the semilocal search for the defect's structures."]}}